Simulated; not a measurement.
{"series": "The ions of M(OiPr)4, in the gas", "what_changes": "the central atom, M", "about": "These values are gathered from the members' own records, and the series may have further members that aren't given here. A pair of members is compared in the methods that have both. The methods disagree on it if two put it in opposite orders, each by more than any stated margin, and it's otherwise too close to tell if one is within that margin. Signs are counted likewise. A percentage is null where the mean size is within the margin. Agreement between methods doesn't show that they're right.", "quantities": [{"quantity": "the vertical ionisation energy, in eV", "methods_and_checks": ["Single points in PySCF, in a triple-zeta basis with diffuse functions (quadruple zeta for CCSD(T)), on ωB97X-D3(BJ) structures, with a shared spin–orbit shift and, unless the value is vertical, zero-point energy. A member may never have been made. The check that follows covers only the members that are marked as within it. On 24 measured vertical ionisation energies of transition metals' compounds (d⁰ and d¹⁰ halides and oxides, metallocenes and two carbonyls), ωB97M-V is off by a mean of 0.22 eV (2.3%), which passes the limit of 5% that was set beforehand, as do its trends."], "members": [{"member": "Ti(OiPr)4", "ωB97M-V": 9.2, "PBE0-D3(BJ)": 8.71, "r²SCAN-D4": 8.3, "B2GP-PLYP-D3(BJ)": 9.16}, {"member": "Zr(OiPr)4", "ωB97M-V": 9.34, "PBE0-D3(BJ)": 8.69, "r²SCAN-D4": 8.2, "B2GP-PLYP-D3(BJ)": 9.17}, {"member": "Hf(OiPr)4", "ωB97M-V": 9.37, "PBE0-D3(BJ)": 8.71, "r²SCAN-D4": 8.21, "B2GP-PLYP-D3(BJ)": 9.19}], "agreement": {"margin": 0.05, "all methods": {"on_each_member's_sign": {"agree": 3, "disagree": 0}, "on_each_pair's_order": {"agree": 0, "disagree": 2, "too_close_to_tell": 1}}, "PBE0-D3(BJ) against ωB97M-V": {"on_each_member's_sign": {"agree": 3, "disagree": 0}, "on_each_pair's_order": {"agree": 0, "disagree": 0, "too_close_to_tell": 3}, "mean_difference": -0.6, "mean_absolute_difference_as_percent_of_the_mean_size": 6.4, "mean_absolute_difference_in_changes_between_members_as_percent_of_their_mean_size": 100.0}, "r²SCAN-D4 against ωB97M-V": {"on_each_member's_sign": {"agree": 3, "disagree": 0}, "on_each_pair's_order": {"agree": 0, "disagree": 2, "too_close_to_tell": 1}, "mean_difference": -1.07, "mean_absolute_difference_as_percent_of_the_mean_size": 11.5, "mean_absolute_difference_in_changes_between_members_as_percent_of_their_mean_size": 152.9}, "B2GP-PLYP-D3(BJ) against ωB97M-V": {"on_each_member's_sign": {"agree": 3, "disagree": 0}, "on_each_pair's_order": {"agree": 0, "disagree": 0, "too_close_to_tell": 3}, "mean_difference": -0.13, "mean_absolute_difference_as_percent_of_the_mean_size": 1.4, "mean_absolute_difference_in_changes_between_members_as_percent_of_their_mean_size": 82.4}}}, {"quantity": "the adiabatic ionisation energy, in eV", "methods_and_checks": ["Single points in PySCF, in a triple-zeta basis with diffuse functions (quadruple zeta for CCSD(T)), on ωB97X-D3(BJ) structures, with a shared spin–orbit shift and, unless the value is vertical, zero-point energy. A member may never have been made. Each ion has the lowest form that any start reached. Other isomers weren't searched for, and may lie lower. The check that follows covers only the members that are marked as within it. On 23 measured adiabatic ionisation energies of transition metals' compounds (small oxides, carbonyls, Cp compounds and three monofluorides), ωB97M-V is off by a mean of 0.22 eV (2.9%), which passes the limit of 5% that was set beforehand, as do its trends."], "members": [{"member": "Ti(OiPr)4", "ωB97M-V": 8.49, "PBE0-D3(BJ)": 8.29, "r²SCAN-D4": 8.15, "B2GP-PLYP-D3(BJ)": 8.46}, {"member": "Zr(OiPr)4", "ωB97M-V": 8.61, "PBE0-D3(BJ)": 8.41, "r²SCAN-D4": 8.25, "B2GP-PLYP-D3(BJ)": 8.64}, {"member": "Hf(OiPr)4", "note": "In r²SCAN-D4 the adiabatic ionisation energy is above the vertical one, by up to 0.10 eV in electronic energy, which a method's own lowest structures and states couldn't give. These are single points on ωB97X-D3(BJ)'s, so at least one of the two values is poor there.", "ωB97M-V": 8.69, "PBE0-D3(BJ)": 8.48, "r²SCAN-D4": 8.3, "B2GP-PLYP-D3(BJ)": 8.73}], "agreement": {"margin": 0.05, "all methods": {"on_each_member's_sign": {"agree": 3, "disagree": 0}, "on_each_pair's_order": {"agree": 2, "disagree": 0, "too_close_to_tell": 1}}, "PBE0-D3(BJ) against ωB97M-V": {"on_each_member's_sign": {"agree": 3, "disagree": 0}, "on_each_pair's_order": {"agree": 3, "disagree": 0}, "mean_difference": -0.203, "mean_absolute_difference_as_percent_of_the_mean_size": 2.4, "mean_absolute_difference_in_changes_between_members_as_percent_of_their_mean_size": 5.0}, "r²SCAN-D4 against ωB97M-V": {"on_each_member's_sign": {"agree": 3, "disagree": 0}, "on_each_pair's_order": {"agree": 2, "disagree": 0, "too_close_to_tell": 1}, "mean_difference": -0.363, "mean_absolute_difference_as_percent_of_the_mean_size": 4.2, "mean_absolute_difference_in_changes_between_members_as_percent_of_their_mean_size": 25.0}, "B2GP-PLYP-D3(BJ) against ωB97M-V": {"on_each_member's_sign": {"agree": 3, "disagree": 0}, "on_each_pair's_order": {"agree": 3, "disagree": 0}, "mean_difference": 0.0133, "mean_absolute_difference_as_percent_of_the_mean_size": 0.4, "mean_absolute_difference_in_changes_between_members_as_percent_of_their_mean_size": 35.0}}}, {"quantity": "the adiabatic electron affinity, in eV", "methods_and_checks": ["Single points in PySCF, in a triple-zeta basis with diffuse functions (quadruple zeta for CCSD(T)), on ωB97X-D3(BJ) structures, with a shared spin–orbit shift and, unless the value is vertical, zero-point energy. A member may never have been made. Each ion has the lowest form that any start reached. Other isomers weren't searched for, and may lie lower. The check that follows covers only the members that are marked as within it. On 36 measured adiabatic electron affinities of transition metals' compounds (mostly oxides and carbonyls, with only two halides), ωB97M-V is off by a mean of 0.20 eV (9.8%), which passes the limit of 12% that was set beforehand, as do its trends."], "members": [{"member": "Ti(OiPr)4", "ωB97M-V": 0.6, "PBE0-D3(BJ)": 0.39, "r²SCAN-D4": 0.11, "B2GP-PLYP-D3(BJ)": 0.24}, {"member": "Zr(OiPr)4", "note": "In ωB97M-V the anion lies above the neutral and a free electron, so it's at best metastable.", "ωB97M-V": -0.43, "PBE0-D3(BJ)": -0.45, "r²SCAN-D4": -0.29, "B2GP-PLYP-D3(BJ)": -0.54}, {"member": "Hf(OiPr)4", "note": "In ωB97M-V the anion lies above the neutral and a free electron, so it's at best metastable.", "ωB97M-V": -0.67, "PBE0-D3(BJ)": -0.68, "r²SCAN-D4": -0.56, "B2GP-PLYP-D3(BJ)": -0.73}], "agreement": {"margin": 0.05, "all methods": {"on_each_member's_sign": {"agree": 3, "disagree": 0}, "on_each_pair's_order": {"agree": 3, "disagree": 0}}, "PBE0-D3(BJ) against ωB97M-V": {"on_each_member's_sign": {"agree": 3, "disagree": 0}, "on_each_pair's_order": {"agree": 3, "disagree": 0}, "mean_difference": -0.08, "mean_absolute_difference_as_percent_of_the_mean_size": 14.1, "mean_absolute_difference_in_changes_between_members_as_percent_of_their_mean_size": 15.7}, "r²SCAN-D4 against ωB97M-V": {"on_each_member's_sign": {"agree": 3, "disagree": 0}, "on_each_pair's_order": {"agree": 3, "disagree": 0}, "mean_difference": -0.08, "mean_absolute_difference_as_percent_of_the_mean_size": 43.5, "mean_absolute_difference_in_changes_between_members_as_percent_of_their_mean_size": 49.6}, "B2GP-PLYP-D3(BJ) against ωB97M-V": {"on_each_member's_sign": {"agree": 3, "disagree": 0}, "on_each_pair's_order": {"agree": 3, "disagree": 0}, "mean_difference": -0.177, "mean_absolute_difference_as_percent_of_the_mean_size": 31.2, "mean_absolute_difference_in_changes_between_members_as_percent_of_their_mean_size": 23.6}}}, {"quantity": "the peak of the total cross section for ionisation by electrons, in Å²", "methods_and_checks": ["The binary-encounter-Bethe (BEB) model, on PySCF's Hartree–Fock orbitals with its threshold moved to DFT's ionisation energy, or on G₀W₀'s levels from ωB97X-D3(BJ). Both have core potentials beyond Ne. On 1 measured peak cross section of a transition metal's compound, BEB on Hartree–Fock's levels is off by 0.30 Å² (2.0%), but that is too few to judge."], "members": [{"member": "Ti(OiPr)4", "BEB on Hartree–Fock's levels": 39.6, "BEB on G₀W₀'s levels": 46.5}, {"member": "Zr(OiPr)4", "BEB on Hartree–Fock's levels": 41.5, "BEB on G₀W₀'s levels": 47.6}, {"member": "Hf(OiPr)4", "BEB on Hartree–Fock's levels": 41.3, "BEB on G₀W₀'s levels": 47.2}], "agreement": {"BEB on G₀W₀'s levels against BEB on Hartree–Fock's levels": {"on_each_member's_sign": {"agree": 3, "disagree": 0}, "on_each_pair's_order": {"agree": 3, "disagree": 0}, "mean_difference": 6.3, "mean_absolute_difference_as_percent_of_the_mean_size": 15.4, "mean_absolute_difference_in_changes_between_members_as_percent_of_their_mean_size": 52.6}}}, {"quantity": "the mean static electronic polarisability, in Å³", "methods_and_checks": ["ωB97M-V without its VV10 term, in PySCF, with all electrons in x2c-TZVPPall and diffuse functions. The polarisability is the electronic part alone, from the dipole in small static fields. The check that follows covers only the members that are marked as within it. On 16 measured polarisabilities (of hydrides, halides, three metallocenes and OsO4), ωB97M-V is off by a mean of 0.31 Å³ (3.6%), which passes the limit of 6% that was set beforehand, as do its trends."], "members": [{"member": "Ti(OiPr)4", "ωB97M-V": 30.3}, {"member": "Zr(OiPr)4", "ωB97M-V": 31.4}, {"member": "Hf(OiPr)4", "ωB97M-V": 30.9}]}]}